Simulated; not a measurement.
{"formula": "ScNi4Pt", "space_group": "F-43m", "property": "plasma frequency and Fermi velocity", "method": {"name": "r²SCAN", "program": "The DFT code and BoltzTraP2 26.3.1", "known_error": "In our tests on 28 metals, its plasma frequencies missed the measured ones by 13% in the median and were mostly too high, most of all in the magnets Fe and FeSn, at 1.7 and 2.6 times the measured."}, "notes": ["BoltzTraP2 interpolated the bands from 220 irreducible k-points. The sums over the Fermi surface are at 300 K, without spin–orbit coupling. The plasma frequency is Drude's, unscreened. All electrons are taken to have one mean free path λ, which isn't calculated. Correlations that make electrons heavier are left out.", "These are the figures of the magnetic order that is given, and can change much with that order.", "The remaining notes are on the crystal's structure and ground state.", "r²SCAN can give a metal moments that are too large, or that the real one lacks, and can choose the wrong order."], "values": {"plasma_frequency_eV": 3.43, "rms_fermi_velocity_1e5_m_per_s": 2.34, "resistivity_times_mean_free_path_1e-16_ohm_m2": 11.4, "spin_polarisation_of_current_percent": -4}, "structure": {"cell": {"a": 6.711}, "sites": [["Sc", "4a", 0, 0, 0], ["Ni", "16e", 0.6237, 0.6237, 0.6237], ["Pt", "4c", 0.25, 0.25, 0.25]], "relaxed_in": "r²SCAN", "starting_structure": "a calculated one from the Alexandria database"}, "ground_state": {"method": "r²SCAN", "program": "dft", "energy_above_hull_meV_per_atom": 18, "magnetic_order": "ferromagnetic"}, "notes_on_the_results": {"notes": ["The mean plasma frequency is 2.37 eV for the majority spin and 2.48 eV for the minority spin, which add in squares. In these sums the two spins have 0.16 and 0.88 states per eV and atom, with root-mean-square velocities of 4.09 and 1.84 × 10⁵ m/s. With one relaxation time, the current's spin polarisation is 4%, in favour of the minority spin."]}, "run_times": {"this_property": ["r²SCAN single point with band energies, 2 runs (6 atoms, 12×12×12 k-mesh, spin-polarised): 27 s (bands at 45 k-points) and 34 s (bands at 104 k-points) on 4 vCPUs (AMD EPYC).", "r²SCAN single point with band energies, 3 runs (6 atoms, 12×12×12 k-mesh, spin-polarised): from 14 s (bands at 220 k-points) to 20 s (bands at 320 k-points) on 16 vCPUs (AMD EPYC), summing to 54 s.", "BoltzTraP2, band interpolation and Boltzmann transport, 3 runs (6 atoms, 14 bands): from 9 s (45 irreducible k-points) to 12 s (220 irreducible k-points) on 4 vCPUs (AMD EPYC), summing to 30 s.", "Together these used 20 vCPU-minutes."]}}